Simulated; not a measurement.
{"formula": "Rb2Sc2Sb2O", "space_group": "I4/mmm", "property": "spin–orbit splittings at the band edges", "method": {"name": "r²SCAN with spin–orbit coupling", "program": "dft", "known_error": "In our tests on 11 semiconductors with no atom heavier than tellurium, r²SCAN's split-off energies were typically 5% under the measured ones (in Carrier and Wei, arXiv:cond-mat/0403409), while its gaps are usually too narrow, and its spin splittings have had only one test against measurement (Sakano et al., arXiv:1205.3005)."}, "notes": ["The bands, and so the gap, were made self-consistent with spin–orbit coupling, with no atom moved."], "caution": "The crystal's structure or ground state is in some doubt; see the notes after the results.", "structure": {"cell": {"a": 4.508, "c": 18.778}, "sites": [["Rb", "4e", 0, 0, 0.1827], ["Sc", "4c", 0, 0.5, 0], ["Sb", "4e", 0, 0, 0.3949], ["O", "2a", 0, 0, 0]], "relaxed_in": "r²SCAN+rVV10", "starting_structure": "a calculated one from the Alexandria database"}, "values": {"r²SCAN_gap_without_the_coupling_eV": 0.08, "r²SCAN_gap_with_the_coupling_eV": 0.0}, "ground_state": {"method": "r²SCAN+rVV10", "program": "dft", "energy_above_hull_meV_per_atom": 38, "magnetic_order": "none"}, "notes_on_the_results": {"notes": ["With the coupling any gap is under 0.05 eV in this functional, so there are no band edges to tell of.", "HSE06 with the coupling keeps a gap, of 0.30 eV.", "The remaining notes are on the crystal's structure and ground state.", "In r²SCAN+rVV10, a gap as narrow as this crystal's is often half the real one, or less."]}, "run_times": {"this_property": ["r²SCAN single point, 2 runs (7 atoms): 5 s (75 k-points) and 15 s (512 k-points) on 4 vCPUs (Intel Xeon).", "r²SCAN single point with band energies, 3 runs (7 atoms, 243 k-points): from 9 s (bands at 13 k-points) to 20 s (bands at 127 k-points) on 4 vCPUs (Intel Xeon), summing to 39 s.", "r²SCAN+SOC single point with band energies (7 atoms, 144 k-points, with a search for the band edges over many further k-points): 16 s on 16 vCPUs (Intel Xeon).", "Together these used 8.2 vCPU-minutes."]}}